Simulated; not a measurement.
{"formula": "In(SeH)Se", "space_group": "Pc", "property": "refractive index and optical absorption", "method": {"name": "r²SCAN+rVV10 by independent particles, moved to HSE06's gap, without excitons, local fields, phonons or spin–orbit coupling", "program": "dft", "known_error": "In our tests on 54 crystals with direct gaps over 1.2 eV, it missed the refractive index measured below the gap by 3% on average, while Abbe numbers were about a quarter too high, and absorption near the edge was often only half the measured."}, "notes": ["Local fields would lower the index and the absorption most for light polarised perpendicular to its layers. In our tests on four layered semiconductors, that index less the one within the layers was 0.2 to 0.6 too high, so a large birefringence may be half the real one, and a small one many times too small or of the wrong sign.", "The onsets share the error of HSE06's gap. In our tests on 150 semiconductors to which it gave 1 to 4 eV, HSE06 missed the measured gap by 0.3 eV on average, and was up to about 1 eV too narrow in ionic ones."], "caution": "Some of these results are doubtful; see the notes after them.", "values": {"refractive_index_at_long_wavelengths": 2.38, "electronic_permittivity": 5.67, "refractive_index_at_589_nm": 2.57, "refractive_index_at_589_nm_by_polarisation": {"at 8° from c": 2.51, "along b": 2.52, "nearly perpendicular to the bc plane": 2.67}, "birefringence_at_long_wavelengths": 0.114, "birefringence_at_589_nm": 0.16, "abbe_number": null, "onset_of_direct_absorption_at_1_per_μm_eV": 2.36, "onset_above_band_gap_eV": 0.86, "onset_of_direct_absorption_at_10_per_μm_eV": 3.34, "direct_absorption_at_589_nm_per_μm": 0.71, "efficiency_of_an_ideal_solar_cell_0.5_μm_thick_by_direct_absorption_percent": 15.7}, "structure": {"cell": {"a": 6.872, "b": 4.063, "c": 6.962, "beta": 90.98}, "sites": [["In", "2a", 0, 0.2402, 0], ["H", "2a", 0.3683, 0.437, 0.1829], ["Se", "2a", 0.3665, 0.2017, 0.0201], ["Se", "2a", 0.8222, 0.2582, 0.3319]], "relaxed_in": "r²SCAN+rVV10", "starting_structure": "a calculated one from the Open Quantum Materials Database"}, "ground_state": {"method": "r²SCAN+rVV10", "program": "dft", "energy_above_hull_meV_per_atom": 4, "magnetic_order": "none"}, "notes_on_the_results": {"notes": ["Every transition is moved up by 0.52 eV, which makes the least direct gap 1.50 eV, as in HSE06. That is also its band gap.", "The transition across r²SCAN+rVV10's least direct gap, at Γ, is weak: its Kane energy 2|p|²/m is 0.31 eV, as a mean over polarisations. The first transition at that point whose mean Kane energy is 1 eV or more lies 0.89 eV higher.", "Direct absorption that is under 1 per μm, but can still matter in a thick piece, begins at the least direct gap of 1.50 eV.", "Some polarisation reaches 1 per μm at 2.06 eV, and at 2.48 eV all of them do, a spread of 0.42 eV. The first polarisation lies along b and the last along c, 90° apart.", "Up to 8 eV, the mean ε₂, smoothed by 0.1 eV, has peaks of 11 at 5.2 eV and 8.6 at 6.0 eV.", "Light of 589 nm lies above the direct gap, so the index there is the real part of a complex one, which we haven't tested and which can change fast with the wavelength. The mean index rises by 0.1547 from 656 to 486 nm, for an Abbe number of 10.1, which doesn't count, since the crystal absorbs at or near those wavelengths.", "Sunlight (AM1.5G) offers 29.1 mA/cm² above the band gap of 1.50 eV, of which a film 500 nm thick on a mirror, with no reflection at its front, absorbs 14.4. With only the radiative loss of a perfect absorber with that gap, a film's efficiency would be 15.7%.", "The remaining notes are on the crystal's structure and ground state.", "At its size, the gap in r²SCAN+rVV10 is typically 20 to 40% too narrow, by our tests, and can be under half the real one."]}, "run_times": {"this_property": ["HSE06 single point with band energies (8 atoms, 105 k-points, bands at 2 k-points): 19 s on 16 vCPUs (AMD EPYC).", "r²SCAN+rVV10 single point with independent-particle optics (8 atoms, 168 k-points, 84-point k-mesh for the optics, 83 bands, k·p interpolation between the k-points): 78 s on 4 vCPUs (Intel Xeon).", "r²SCAN+rVV10 single point with independent-particle optics (8 atoms, 168 k-points, 1 k-point for the optics, 13 empty bands): 62 s on 4 vCPUs (Intel Xeon).", "Together these used 14 vCPU-minutes."]}}